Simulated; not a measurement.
{"formula": "Ba2Mg6RhZn", "space_group": "R-3m", "property": "magnetic ground state among collinear orders", "method": {"name": "r²SCAN", "program": "dft", "known_error": "On metals with no moment on V to Ni or in an f shell in our tests, it told rightly whether a magnet has a net moment or is an antiferromagnet in 4 of 7, gave moments to 7 of 18 that have no magnetic order, and made weak magnets' moments several times too large. Its competing phases and elements may have used any of our builds. Put on one zero, their energies agreed within 0.13 meV per atom in nine of ten, but about one magnetic run in fifty ended in another state."}, "structure": {"cell": {"a": 7.152, "c": 18.871}, "sites": [["Ba", "6c", 0, 0, 0.2143], ["Mg", "18h", 0.149, 0.851, 0.6079], ["Rh", "3a", 0, 0, 0], ["Zn", "3b", 0, 0, 0.5]], "relaxed_in": "r²SCAN", "starting_structure": "a calculated one from the Alexandria database"}, "values": {"magnetic_order": "none", "kind_of_order_is_decided_in_this_method": true, "net_moment_μB_per_formula_unit": 0.0}, "ground_state": {"method": "r²SCAN", "program": "dft", "energy_above_hull_meV_per_atom": 44}, "notes_on_the_results": {"notes": ["The crystal's relaxation began in space group Fm-3m with 10 atoms in the primitive cell, and didn't keep that symmetry.", "No lower state came from starting with parallel or opposed spins."]}}